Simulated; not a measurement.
{"formula": "VSb(PO4)2", "space_group": "P2_1/m", "property": "refractive index and optical absorption", "method": {"name": "r²SCAN+U by independent particles, moved to HSE06's gap, without excitons, local fields, phonons or spin–orbit coupling", "program": "dft", "known_error": "We have no test on magnets, and in our tests on 54 other crystals with direct gaps over 1.2 eV, it missed the refractive index measured below the gap by 3% on average."}, "notes": ["In a magnet one shift for all transitions is crude, and those within an ion's own shell, which colour many such crystals, are missing. If p, d or f levels of Sb form a band edge, spin–orbit coupling mixes them, which can brighten a weak or forbidden transition, though not one that parity forbids, and can shrink the spread between polarisations.", "The onsets share the error of HSE06's gap. In our tests on seven magnetic oxides of Ti or V, HSE06's gap was 0.9 to 2.2 eV wider than the measured one.", "Coordinates of k are in the reciprocal axes of the conventional cell.", "The remaining notes are on the crystal's structure and ground state.", "In our tests on oxides, the gap in r²SCAN with a U missed measured ones by 0.5 eV on average, and was about as often too wide as too narrow.", "r²SCAN+U can choose the wrong magnetic order, or give one to a crystal that really has none."], "caution": "Some of these results are doubtful; see the notes after them.", "values": {"refractive_index_at_long_wavelengths": 1.8, "electronic_permittivity": 3.25, "refractive_index_at_589_nm": 1.83, "refractive_index_at_589_nm_by_polarisation": {"nearly perpendicular to the bc plane": 1.78, "at 5° from c": 1.83, "along b": 1.9}, "birefringence_at_long_wavelengths": 0.107, "birefringence_at_589_nm": 0.12, "abbe_number": 35, "onset_of_direct_absorption_at_1_per_μm_eV": 3.41, "onset_above_band_gap_eV": 0.23, "onset_of_direct_absorption_at_10_per_μm_eV": 5.35, "direct_absorption_at_589_nm_per_μm": 0, "efficiency_of_an_ideal_solar_cell_0.5_μm_thick_by_direct_absorption_percent": 1.0}, "structure": {"cell": {"a": 4.904, "b": 5.867, "c": 11.098, "beta": 102.43}, "sites": [["V", "2e", 0.0508, 0.25, 0.3063], ["Sb", "2e", 0.4999, 0.25, 0.7821], ["P", "2e", 0.5435, 0.25, 0.1244], ["P", "2e", 0.8989, 0.25, 0.5759], ["O", "2e", 0.2198, 0.25, 0.6199], ["O", "2e", 0.2688, 0.25, 0.1653], ["O", "2e", 0.5213, 0.25, 0.9886], ["O", "2e", 0.8221, 0.25, 0.4373], ["O", "4f", 0.2217, 0.5394, 0.3672], ["O", "4f", 0.2643, 0.5489, 0.8085]], "relaxed_in": "r²SCAN+U (U = 1 eV on V)", "starting_structure": "a calculated one from the Materials Project"}, "ground_state": {"method": "r²SCAN+U", "program": "dft", "energy_above_hull_meV_per_atom": 79, "magnetic_order": "antiferromagnetic"}, "notes_on_the_results": {"notes": ["Every transition is moved up by 1.59 eV, which makes the least direct gap 3.29 eV, as in HSE06. The band gap in HSE06 is 3.18 eV, and without phonons nothing is absorbed between the two.", "The transition across r²SCAN+U's least direct gap, at the zone-boundary point k = (0.5, 0, −0.5), is forbidden or nearly so: its Kane energy 2|p|²/m is under 0.01 eV. No transition at that point up to 3.0 eV higher has a mean Kane energy of 1 eV.", "Some polarisation reaches 1 per μm at 3.29 eV, but from 3.75 to 4.21 eV none does, and only at 4.58 eV do they all. The first polarisation lies along b and the last nearly perpendicular to the ab plane, 90° apart. In between, the strongest absorption falls back to 0.00 per μm, at 4.02 eV.", "Up to 10 eV, the mean ε₂, smoothed by 0.1 eV, has peaks of 0.50 at 4.9 eV, 1.3 at 6.0 eV, 3.1 at 7.4 eV and 4.6 at 8.5 eV.", "Sunlight (AM1.5G) offers 1.1 mA/cm² above the band gap of 3.18 eV, of which a film 500 nm thick on a mirror, with no reflection at its front, absorbs 0.4 by direct transitions. With only the radiative loss of a perfect absorber with that gap, a film's efficiency would be 1.0%.", "A weaker band lies below the main absorption, and the onset at 1 per μm may be either's."]}, "run_times": {"this_property": ["HSE06 single point with band energies (24 atoms, 24 k-points, bands at 5 k-points, spin-polarised): 82 s on 16 vCPUs (AMD EPYC).", "r²SCAN+U single point with independent-particle optics (24 atoms, 140 k-points, 70-point k-mesh for the optics, 165 bands, k·p interpolation between the k-points, spin-polarised): 81 s on 16 vCPUs (AMD EPYC).", "r²SCAN+U single point with independent-particle optics (24 atoms, 140 k-points, 1 k-point for the optics, 44 empty bands, spin-polarised): 93 s on 16 vCPUs (AMD EPYC).", "Together these used 68 vCPU-minutes."]}}